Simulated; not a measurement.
{"formula": "Sr4CaCr2O6S2", "space_group": "P-4m2", "property": "orbital make-up of the electronic states", "method": {"name": "r²SCAN, with Löwdin's projections of the states", "program": "our DFT code", "known_error": "In our tests on 61 crystals, our DFT code and VASP agreed within 0.05 eV on a centre and 1 point on a share nine times in ten, but another choice of orbitals often changes a share by 10 to 60% of itself, and typically moves a centre by 0.1 eV, or by 0.3 for an early metal's d and 0.7 for a metal's p."}, "notes": ["Our DFT code projects the states on free atoms' orbitals, made orthogonal by Löwdin's method, and our own script averages over energy, so counts and shares are approximate.", "A shell's centre is the mean energy of the middle 80% of its filled states, over all its element's atoms, and its marks are the means around their 10% and 90% points. Its count includes its share of the bonds, so a formally empty shell has one too.", "What a shell has below the lowest energy that is counted, as in the 2s bands of N, O and F, is left out, so its count can be short.", "Energies are from the valence-band top, and states are counted down to −12 eV. A shell may have gaps between its marks, so its centre is a mean and needn't be a level. Weight in a distant band can pull a mark far out, and the centre too.", "The shares of the highest filled and the lowest empty state are means over any states that are degenerate with them. Those within 0.3 eV can differ, since a flatter band nearby can outweigh that state.", "The rest of the states lies in shells that aren't named, such as most elements' outer s, or in no orbital, as between the atoms. Most metals' empty p shells aren't projected on, so their neighbours' counts and shares take in part of that weight.", "The empty d shells of Sr and Ca are projected on for the shares, and not for the counts.", "The d shells of Sr and Ca are wide enough to take in part of the neighbours' states, so their weight in the filled states can be too high.", "The remaining notes are on the crystal's structure and ground state.", "r²SCAN can choose the wrong magnetic order, or give one to a crystal that really has none."], "caution": "The crystal's structure or ground state is in some doubt; see the notes after the results.", "structure": {"cell": {"a": 3.913, "c": 16.397}, "sites": [["Sr", "2g", 0, 0.5, 0.2062], ["Sr", "2g", 0, 0.5, 0.4179], ["Ca", "1a", 0, 0, 0], ["Cr", "2g", 0, 0.5, 0.6817], ["O", "2e", 0, 0, 0.3034], ["O", "2f", 0.5, 0.5, 0.3036], ["O", "2g", 0, 0.5, 0.5671], ["S", "2g", 0, 0.5, 0.8857]], "relaxed_in": "r²SCAN", "starting_structure": "a calculated one from the Materials Project"}, "values": {"filled_shells": {"Cr 3d": {"electrons_per_atom": 4.2, "centre_eV": -2.33, "lower_mark_eV": -5.0, "upper_mark_eV": -0.2}, "O 2p": {"electrons_per_atom": 5.2, "centre_eV": -3.48, "lower_mark_eV": -5.1, "upper_mark_eV": -1.7}, "S 3p": {"electrons_per_atom": 5.4, "centre_eV": -2.78, "lower_mark_eV": -3.7, "upper_mark_eV": -1.9}}, "shares_within_0.3_eV_of_the_valence_band_top_percent": {"Cr 3d": 63, "O 2p": 31, "Sr 4d": 3, "the rest": 3}, "shares_within_0.3_eV_of_the_conduction_band_bottom_percent": {"Cr 3d": 47, "O 2p": 14, "Ca 3d": 13, "Sr 4d": 10, "S 3p": 2, "the rest": 13}, "shares_of_the_highest_filled_state_percent": {"Cr 3d": 64, "O 2p": 31, "Sr 4d": 3, "the rest": 1}, "shares_of_the_lowest_empty_state_percent": {"Ca 3d": 40, "Sr 4d": 16, "Cr 3d": 13, "O 2p": 6, "S 3p": 2, "the rest": 23}}, "ground_state": {"method": "r²SCAN", "program": "our DFT code", "energy_above_hull_meV_per_atom": 80, "magnetic_order": "antiferromagnetic"}, "notes_on_the_results": {"notes": ["The remaining notes are on the crystal's structure and ground state.", "Without a U, the gap in r²SCAN of a compound with moments on an open d shell can be several times too narrow."]}, "run_times": {"this_property": ["Our DFT code, r²SCAN single point with density of states, 2 runs (30 atoms, 75 k-points, 400-point k-mesh for the density of states, spin-polarised): 4.0 to 4.6 min each on 16 vCPUs (AMD EPYC).", "Of these, the runs added for the analysis of the shells (methods run: r²SCAN) used 65 vCPU-minutes.", "Of these, the runs added for the analysis of the band edges (methods run: r²SCAN) used 74 vCPU-minutes.", "A calculation may also rest on runs that weren't added for it."]}}